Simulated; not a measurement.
{"formula": "LaGa3(BO3)4", "space_group": "R32", "property": "electronic permittivity and Born charges", "method": {"name": "HSE06 perturbation theory, with the ions held, on the structure from r²SCAN", "program": "dft", "known_error": "In our tests of HSE06 on 19 crystals without moments, the electronic permittivity was typically 2% from the measured one, and at worst 35% too low."}, "notes": ["The indices and the reflectance, at normal incidence, hold well below the gap and above the vibrations, and the polarisability is by Clausius and Mossotti's relation. A single permittivity is a mean over directions, and the single index and the reflectance follow from the mean electronic permittivity. The principal indices are listed lowest first, and the birefringence is their spread.", "Tensors have x along a and y in the plane of a and b, and a Born tensor is that of the atom at its site's listed position, with a row for each direction of the field. An element's sites are numbered in the structure's order.", "The structure's stability wasn't tested in HSE06.", "The remaining notes are on the crystal's structure and ground state.", "The gap in r²SCAN is typically 20 to 30% too narrow, by our tests."], "structure": {"cell": {"a": 9.532, "c": 7.557}, "sites": [["La", "3a", 0, 0, 0], ["Ga", "9d", 0.553, 0, 0], ["B", "3b", 0, 0, 0.5], ["B", "9e", 0.4433, 0, 0.5], ["O", "9e", 0.5891, 0, 0.5], ["O", "9e", 0.8544, 0, 0.5], ["O", "18f", 0.0289, 0.2179, 0.1903]], "relaxed_in": "r²SCAN", "starting_structure": "a calculated one from the Alexandria database"}, "values": {"electronic_permittivity": 3.27, "refractive_index": 1.81, "principal_refractive_indices": [1.753, 1.837, 1.837], "birefringence": 0.083, "reflectance_below_the_gap": 0.083, "electronic_polarisability_Å3_per_formula_unit": 20.4, "electronic_permittivity_tensor": [[3.37, 0, 0], [0, 3.37, 0], [0, 0, 3.07]], "born_charges_e": [{"site": "La", "mean": 4.1, "tensor": [[4.13, 0, 0], [0, 4.13, 0], [0, 0, 4.04]]}, {"site": "Ga", "mean": 3.47, "tensor": [[3.45, 0, 0], [0, 3.47, 0.06], [0, 0.05, 3.5]]}, {"site": "B1", "mean": 2.35, "tensor": [[3.1, 0, 0], [0, 3.1, 0], [0, 0, 0.85]]}, {"site": "B2", "mean": 2.25, "tensor": [[2.7, 0, 0], [0, 3.08, 0.2], [0, 0.12, 0.97]]}, {"site": "O1", "mean": -1.95, "tensor": [[-2.74, 0, 0], [0, -1.65, -0.16], [0, -0.12, -1.47]]}, {"site": "O2", "mean": -1.93, "tensor": [[-2.89, 0, 0], [0, -1.43, -0.32], [0, -0.24, -1.47]]}, {"site": "O3", "mean": -2.0, "tensor": [[-2.69, 0.08, -0.17], [0.04, -1.72, -0.48], [-0.18, -0.44, -1.58]]}]}, "ground_state": {"method": "r²SCAN", "program": "dft", "energy_above_hull_meV_per_atom": 12, "magnetic_order": "none"}, "run_times": {"this_property": ["HSE06 single point (20 atoms, 3×3×3 k-mesh): 24 s on 16 vCPUs (AMD EPYC).", "HSE06 DFPT permittivity and Born charges with their ground state (20 atoms, 3×3×3 k-mesh, further k-points of its own for the field's response): 47 s on 16 vCPUs (AMD EPYC).", "Together these used 19 vCPU-minutes."]}}